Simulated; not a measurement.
{"formula": "Sr2Cu2O5", "space_group": "Pbam", "property": "vacancy", "of": {"defect": "Cu vacancy", "charge": 0}, "method": {"name": "r²SCAN supercell, relaxed in a fixed cell", "program": "dft", "known_error": "In 25 pure metals the vacancy's energy was 0.3 eV from the measured one on average and up to 1.1 eV off; no alloy or metallic compound was checked, and of magnetic compounds only two oxides, whose O vacancies were 0.3 and 0.9 eV too high."}, "notes": ["It is in a supercell of 108 atoms that repeats every 11.0 Å.", "In the compound the chemical potential of Cu is at most its element's, and wherever it is lower, the vacancy costs less by as much."], "caution": "Some of these results are doubtful; see the notes after them.", "structure": {"cell": {"a": 5.481, "b": 10.898, "c": 3.695}, "sites": [["Sr", "4g", 0.2168, 0.1348, 0], ["Cu", "4h", 0.2436, 0.3783, 0.5], ["O", "2b", 0, 0, 0.5], ["O", "4g", 0.2022, 0.4027, 0], ["O", "4h", 0.0105, 0.732, 0.5]], "relaxed_in": "r²SCAN", "starting_structure": "a calculated one from the Materials Project"}, "values": {"formation_energy_with_its_atom_put_in_its_element_eV": 3.0, "the_same_with_no_atom_moved_eV": 4.53, "element_as": "fcc Cu (space group Fm-3m)", "change_of_net_moment_muB": null}, "ground_state": {"method": "r²SCAN", "program": "dft", "energy_above_hull_meV_per_atom": 55, "magnetic_order": "none"}, "notes_on_the_results": {"notes": ["Relaxing moves the nearest atoms: 5 O by between 0.54 Å inwards and 0.18 Å outwards. That counts only the distance from the site, and the whole move is up to 1.31 Å. The distances that shorten by 0.4 Å or more, to under 3.6 Å, are 1 O–O from 2.63 to 1.31 Å, 1 O–Sr from 4.52 to 3.56 Å, 1 Cu–O from 4.13 to 2.95 Å, 1 O–O from 3.70 to 2.90 Å, 1 O–O from 3.77 to 3.16 Å and 1 O–O from 4.17 to 3.32 Å.", "A learned potential (PET-OMat) gave DFT its first guess. It also pushed the atoms around this vacancy to look for other minima, and the lowest that it reached in that way led DFT to the form that counts. Such a search can miss a still lower one. Also relaxed: the same site from its first guess, 0.86 eV higher (its largest move is O's 0.20 Å). That comparison is only on the relaxation's coarser k-points.", "It came out with a moment of 1.3 μB, which isn't settled, since r²SCAN gives false moments to some non-magnetic metals.", "The remaining notes are on the crystal's structure and ground state.", "Learned potentials relaxed some other structures of this formula and put them higher, and DFT didn't calculate them, so one may still be lower.", "By the formula's charges, there are holes on its Cu or its anions, which r²SCAN may spread too far. So the real crystal may have moments or a gap, as most other salts with such holes do in our calculations."]}, "run_times": {"this_property": ["The learned potential PET-OMat, relaxations of a supercell with a vacancy (107 atoms, 1 defect position): 68 s on 16 vCPUs (Intel Xeon).", "r²SCAN relaxation in a fixed cell, 5 runs (3×3×3 k-mesh): from 2.7 min (107 atoms, 5 steps) to 12 min (107 atoms, spin-polarised, 7 steps) on 16 vCPUs (AMD EPYC), summing to 32 min.", "r²SCAN single point, 6 runs: from 19 s (18 atoms, 864 k-points) to 7.3 min (107 atoms, 3×3×3 k-mesh, spin-polarised) on 16 vCPUs (AMD EPYC), summing to 30 min.", "r²SCAN single point (18 atoms, 162 k-points): 21 s on 4 vCPUs (AMD EPYC).", "r²SCAN single point (107 atoms, 144 k-points, spin-polarised): 49 min on 32 vCPUs (Intel Xeon).", "Together these used 43 vCPU-hours.", "Its runs, timed or not, include those on the perfect crystal, but not any shared ones behind its element's energy."]}}